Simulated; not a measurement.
{"formula": "ZnGeP2", "space_group": "I-42d", "property": "the optical frequencies, with the atoms that move in each", "method": {"name": "lattice dynamics at Γ, starting from the crystal as relaxed in r²SCAN-L", "program": "VASP 6.6.1", "run_in": "r²SCAN-L", "as_run": ["VASP calculated the vibrations at Γ from displacements in r²SCAN-L, for the relaxed crystal."], "in_general": "The harmonic frequencies at the zone centre of the primitive cell are calculated in the ground state's own method and magnetic order, for a metal or an insulator. They leave out the longitudinal shift, anharmonicity and the rest of the zone, so they can't show that a crystal is stable. Against 15 or more crystals' measurements, r²SCAN's and HSE06's highest frequency was typically 2 or 3% off, more if soft. Our DFT code gives the force constants, or VASP the forces on displaced atoms, from which our own scripts take them. The scripts impose the crystal's symmetry and the acoustic sum rule, and find the modes."}, "notes": ["VASP calculated the vibrations at Γ from displacements in r²SCAN-L, for the relaxed crystal."], "values": {"lowest_optical_vibration_at_Γ_in_cm⁻¹": 97, "highest_vibration_at_Γ_without_the_longitudinal_shift_in_cm⁻¹": 386}, "structure": {"cell": {"a": 5.457, "c": 10.743}, "sites": [["Zn", "4a", 0, 0, 0], ["Ge", "4b", 0, 0, 0.5], ["P", "8d", 0.2541, 0.25, 0.125]], "relaxed_in": "r²SCAN-L", "starting_structure": "a measured one from the Crystallography Open Database"}, "notes_on_the_results": {"notes": ["Optical vibrations at Γ in cm⁻¹, each with the element that has the largest share of its kinetic energy: 97 (×2, 63% Zn), 119 (49% Zn), 121 (66% Zn), 140 (×2, 53% Ge), 199 (×2, 53% Zn), 241 (67% Ge), 315 (100% P), 319 (100% P), 322 (×2, 81% P), 333 (74% P), 354 (100% P), 355 (×2, 72% P), 368 (×2, 74% P), 376 (86% P), 386 (82% P). In a polar crystal these are the transverse frequencies.", "Each element's frequency in cm⁻¹, if one of its atoms moved in every primitive cell, all in step, with the other atoms held, as a root mean square over sites and directions: Zn 171, Ge 218 and P 319. The root mean square of all the frequencies at Γ, with the three acoustic ones as zero, is 265 cm⁻¹."]}, "run_times": {"this_calculation": ["VASP, r²SCAN-L forces in one displaced cell for Γ phonons, 12 runs (8 atoms, 5×5×5 k-mesh): 83 s to 3.5 min each on 16 vCPUs, summing to 30 min."]}}